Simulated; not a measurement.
{"formula": "CaPd2PtB", "space_group": "P4mm", "property": "relaxed structure and formation energy", "method": {"name": "r²SCAN", "program": "our DFT code", "known_error": "On alloys and other crystals with few anions or none in our tests, it missed measured formation enthalpies by 0.05 eV per atom and volumes by 1.5% on average. Its competing phases and elements may have used any of our builds. Put on one zero, their energies agreed within 0.13 meV per atom in nine of ten, but about one magnetic run in fifty ended in another state."}, "notes": ["A learned potential took the relaxation's first steps, and DFT finished it. No distortion of lower symmetry was looked for, except any that an order of spins or orbitals brings, so the crystal may be unstable against one.", "The values with spin–orbit coupling rest on a further run, with no atom moved. All the others leave it out. In our tests on six compounds, our DFT code and VASP differed by 0.01 eV per atom on average in the coupling's effect on the formation energy.", "The hull is built from a list of measured and predicted phases of these elements, in the same method. Most of those were relaxed by a learned potential and then loosely by DFT, which in a few left the potential's cell as it was.", "In our tests the cohesive energies of 22 transition metals missed by 0.4 eV per atom on average, and a compound carries its elements' errors in proportion.", "The states at the Fermi level are averaged over about 0.1 eV.", "Our list of phases has no other structure of this formula, so none was compared."], "values": {"formation_energy_eV_per_atom": -0.673, "energy_above_hull_meV_per_atom": 37, "cohesive_energy_eV_per_atom": 5.1, "band_gap_eV": 0.0, "states_at_fermi_level_per_eV_per_atom": 0.27, "unenhanced_sommerfeld_coefficient_mJ_per_K2_per_mol_of_atoms": 0.63, "density_g_per_cm3": 9.73, "volume_Å3_per_atom": 15.66, "magnetic_order": "none", "formation_energy_with_spin_orbit_eV_per_atom": -0.652, "band_gap_with_spin_orbit_eV": 0.0, "states_at_fermi_level_with_spin_orbit_per_eV_per_atom": 0.28, "dimensions_of_bonding": 3, "is_polar": true, "nearest_neighbours_Å": {"Pt–B": 2.01, "Pd–B": 2.19, "Ca–Pt": 2.9}, "neighbours": {"Ca": "4 Pt at 2.90 Å and 8 Pd (4 at 3.10 and 4 at 3.18 Å)", "Pd": "2 B at 2.19 Å (135° apart), 2 Pt at 2.81 Å, 4 Pd at 2.86 Å and 4 Ca (2 at 3.10 and 2 at 3.18 Å)", "Pt": "1 B at 2.01 Å, 4 Pd at 2.81 Å and 4 Ca at 2.90 Å", "B": "1 Pt at 2.01 Å and 4 Pd at 2.19 Å [BPtPd₄ square pyramid]"}, "lowest_mixture_of_other_formulas": [{"formula": "Ca2Pd6B", "space_group": "Fm-3m", "share_of_atoms": 0.478, "formation_energy_eV_per_atom": -0.699, "structure_is_from": "Alexandria"}, {"formula": "Ca3Pt7B2", "space_group": "R-3m", "share_of_atoms": 0.343, "formation_energy_eV_per_atom": -0.917, "structure_is_by_analogy": true}, {"formula": "Pd2B", "space_group": "Pnnm", "share_of_atoms": 0.122, "formation_energy_eV_per_atom": -0.277, "structure_is_from": "the Materials Project"}, {"formula": "CaB6", "space_group": "Pm-3m", "share_of_atoms": 0.057, "formation_energy_eV_per_atom": -0.477, "structure_is_from": "the Materials Project"}], "energy_above_that_mixture_meV_per_atom": 37}, "structure": {"cell": {"a": 4.038, "c": 4.801}, "sites": [["Ca", "1a", 0, 0, 0], ["Pd", "2c", 0.5, 0, 0.4893], ["Pt", "1b", 0.5, 0.5, 0.8955], ["B", "1b", 0.5, 0.5, 0.3133]], "relaxed_in": "r²SCAN", "before_relaxation": {"source": "a calculated one, made by putting other elements into a structure from the Materials Project or the Crystallography Open Database and relaxing it with the learned potential PET-OMat", "space_group": "P4mm", "cell": {"a": 4.071, "c": 4.84}, "sites": [["Ca", "1a", 0, 0, 0], ["Pd", "2c", 0.5, 0, 0.4898], ["Pt", "1b", 0.5, 0.5, 0.9], ["B", "1b", 0.5, 0.5, 0.319]]}}, "notes_on_the_results": {"notes": ["The formation energy is relative to fcc Ca, fcc Pd (ferromagnetic in r²SCAN, unlike the real metal; the moments lower that metal by about 10 meV per Pd atom), fcc Pt and α-rhombohedral B.", "No lower state came from starting with parallel spins."]}, "run_times": {"relaxation_and_ground_state": ["Our DFT code, r²SCAN single point, 5 runs (5 atoms): from 6 s (360 k-points, light settings) to 11 s (1,134 k-points) on 4 vCPUs (AMD EPYC), summing to 42 s.", "Our DFT code, r²SCAN relaxation (5 atoms, 490 k-points, 6 steps): 14 s on 4 vCPUs (AMD EPYC).", "Our DFT code, r²SCAN single point with band energies (5 atoms, 588 k-points, bands at 258 k-points): 14 s on 4 vCPUs (AMD EPYC).", "Our DFT code, r²SCAN single point with density of states (5 atoms, 216 k-points, 1,728-point k-mesh for the density of states): 14 s on 4 vCPUs (AMD EPYC).", "Our DFT code, r²SCAN+SOC single point with density of states (5 atoms, 216 k-points, 1,728-point k-mesh for the density of states): 15 s on 16 vCPUs (AMD EPYC).", "Together these used 9.6 vCPU-minutes."]}}